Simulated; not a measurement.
{"formula": "HfPd", "space_group": "Cmcm", "property": "relaxed structure and formation energy", "method": {"name": "r²SCAN", "program": "dft", "known_error": "On alloys and other crystals with few anions or none in our tests, it missed measured formation enthalpies by 0.05 eV per atom and volumes by 1.5% on average. Its competing phases and elements may have used any of our builds. Put on one zero, their energies agreed within 0.13 meV per atom in nine of ten, but about one magnetic run in fifty ended in another state."}, "notes": ["A learned potential took the relaxation's first steps, and DFT finished it. No distortion of lower symmetry was looked for, except any that an order of spins or orbitals brings, so the crystal may be unstable against one.", "The values with spin–orbit coupling rest on a further run, with no atom moved. All the others leave it out.", "The hull is built from a list of measured and predicted phases of these elements, in the same method. Most of those were relaxed by a learned potential and then loosely by DFT, which in a few left the potential's cell as it was.", "In our tests the cohesive energies of 22 transition metals missed by 0.4 eV per atom on average, and a compound carries its elements' errors in proportion.", "The states at the Fermi level are averaged over about 0.1 eV.", "The formation energy is relative to hcp Hf and fcc Pd (ferromagnetic in r²SCAN, unlike the real metal; the moments lower that metal by about 10 meV per Pd atom).", "The relaxed crystal is itself among the listed phases, one from the Materials Project."], "values": {"formation_energy_eV_per_atom": -0.684, "energy_above_hull_meV_per_atom": 0, "cohesive_energy_eV_per_atom": 5.92, "band_gap_eV": 0.0, "states_at_fermi_level_per_eV_per_atom": 0.57, "unenhanced_sommerfeld_coefficient_mJ_per_K2_per_mol_of_atoms": 1.34, "density_g_per_cm3": 12.8, "volume_Å3_per_atom": 18.48, "magnetic_order": "none", "formation_energy_with_spin_orbit_eV_per_atom": -0.687, "band_gap_with_spin_orbit_eV": 0.0, "states_at_fermi_level_with_spin_orbit_per_eV_per_atom": 0.59, "dimensions_of_bonding": 3, "is_polar": false, "nearest_neighbours_Å": {"Hf–Pd": 2.77}, "neighbours": {"Hf": "7 Pd (1 at 2.77, 4 at 2.78 and 2 at 2.90 Å) and 6 Hf (2 at 3.30 and 4 at 3.52 Å)", "Pd": "7 Hf (1 at 2.77, 4 at 2.78 and 2 at 2.90 Å) and 4 Pd (2 at 2.85 and 2 at 3.30 Å)"}, "lowest_mixture_of_other_formulas": [{"formula": "Hf2Pd3", "space_group": "I4/mmm", "share_of_atoms": 0.625, "formation_energy_eV_per_atom": -0.773, "structure_is_by_analogy": true}, {"formula": "Hf2Pd", "space_group": "I4/mmm", "share_of_atoms": 0.375, "formation_energy_eV_per_atom": -0.514, "structure_is_from": "the Materials Project"}], "energy_above_that_mixture_meV_per_atom": -8}, "measured": ["Measured: formation enthalpy -134.8 kJ/mol (high-temperature mixing calorimetry at 1400 K).", "Measured: formation enthalpy -134.8 kJ/mol, or -0.6986 eV/atom (high-temperature mixing calorimetry at 1400 K)."], "structure": {"cell": {"a": 3.3, "b": 10.302, "c": 4.349}, "sites": [["Hf", "4c", 0, 0.1421, 0.25], ["Pd", "4c", 0, 0.4108, 0.25]], "relaxed_in": "r²SCAN", "before_relaxation": {"source": "a calculated one from the Alexandria database", "space_group": "P2_1/m", "cell": {"a": 3.32, "b": 4.389, "c": 5.377, "beta": 106.85}, "sites": [["Hf", "2e", 0.1376, 0.25, 0.2851], ["Pd", "2e", 0.4132, 0.25, 0.8214]]}}, "notes_on_the_results": {"notes": ["The crystal's relaxation began in space group P2_1/m with 4 atoms in the primitive cell, and ended within 0.03 Å of the higher symmetry of space group Cmcm.", "Another structure of this formula, one from Alexandria in space group Pnma, lies 19 meV per atom above the crystal.", "No lower state came from starting with parallel or opposed spins."]}, "run_times": {"relaxation_and_ground_state": ["The learned potential PET-MAD, first guess at the structure, which DFT may not use (4 atoms): 14 s on 4 vCPUs (AMD EPYC).", "r²SCAN single point, 12 runs: from 12 s (4 atoms, 440 k-points, light settings) to 51 s (8 atoms, 216 k-points, spin-polarised, light settings) on 4 vCPUs (Intel Xeon), summing to 5.5 min.", "r²SCAN relaxation, 2 runs (4 atoms): 15 s (528 k-points, 17 steps) and 54 s (2,800 k-points, 8 steps) on 16 vCPUs.", "r²SCAN single point with band energies (4 atoms, 576 k-points, bands at 794 k-points): 15 s on 16 vCPUs (Intel Xeon).", "r²SCAN single point with density of states (4 atoms, 1,836 k-points): 13 s on 16 vCPUs (AMD EPYC).", "r²SCAN+SOC single point with density of states (4 atoms, 1,836 k-points): 28 s on 16 vCPUs (AMD EPYC).", "Together these used 56 vCPU-minutes."]}}